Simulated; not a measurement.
{"material": "amorphous Hf₅₇Zr₄₃ oxide", "family": "amorphous high-κ oxides", "design": {"base": "Hf", "second": "Zr", "second_percent": 43, "third": null, "third_percent": 0, "fourth": null, "fourth_percent": 0, "nitrogen": 0}, "nominal_atomic_percent": {"Hf": 19.0, "O": 66.67, "Zr": 14.33}, "method": "One cell of this glass, which learned potentials quenched from the melt and DFT then relaxed. One cell's values scatter about the glass's. Springs kept the hot anions from pairing. So fast a quench leaves more disorder than a real glass has, and the composition may really crystallise or unmix. VASP then calculated the cells in r²SCAN+rVV10 at one k-point, without spin. A cell counts as relaxed if no force is over 0.15 eV/Å. A learned potential proposes how the ions follow a strain or a field, and directions in which it slides are pinned. That can leave one cell's modulus a fifth too high. The moduli are Voigt's averages, an upper bound. Neighbours are counted within 1.32 times the cation's usual distance to its three nearest anions, and their means are over the cations. The mean bond length averages each kind of bond's median. The formation energy is from the elements' crystals and molecules, whose runs had their own cutoff and k-meshes, with no correction. The electrons' responses are plain r²SCAN's. The spectrum is of independent electrons on a finer mesh, with the empty bands raised by HSE06's shift. Tauc's line is fitted where α is 30,000 to 200,000 per cm, and no gap is given where it ends well below the cells' lowest transitions. The index is at 633 nm, from ε∞ in a finite field, with that spectrum's dispersion.", "check_against_measurements": {"summary": "Against measurements on dense films and bulk glasses of oxides and oxynitrides, this method's mean error, and its root-mean-square error in a change, were: density 1% low and 5% (45 cases); Young's modulus 18% low and 21% (29 cases); index 1% high and 3% (34 cases); dielectric constant κ 3% low and 37% (76 cases); Tauc gap 13% low and 23% (31 cases, and 1 with no value). Over amorphous materials of all sorts, they were 1% high and 2% for 50 bond lengths, and 1% high and 13% for 53 coordination numbers. No formation energy or thermal conductivity was compared.", "properties": {"density": {"bar": "met", "least_change_taken_as_resolved": "12%"}, "Young's modulus": {"bar": "missed, with an error in a change of 21% (23% among films), against a bar of 11% and 64% for predicting no change", "least_change_taken_as_resolved": "26%"}, "refractive index": {"bar": "missed, with an error in a change of 4.1% among films, against a bar of 3.5% and 19% for predicting no change", "least_change_taken_as_resolved": "7%"}, "dielectric constant κ": {"bar": "missed, with an error in a change of 37% (45% among films), against a bar of 15% and 90% for predicting no change", "least_change_taken_as_resolved": "57%"}, "Tauc gap": {"bar": "missed, with an error in a change of 23%, against a bar of 9% and 39% for predicting no change", "least_change_taken_as_resolved": "26%"}, "mean bond length": {"bar": "missed, with an error in a change of 2.7% among films, against a bar of 2% and 22% for predicting no change", "least_change_taken_as_resolved": "4%"}, "mean coordination number": {"bar": "missed, with an error in a change of 13% (15% among films), against a bar of 10% and 69% for predicting no change", "least_change_taken_as_resolved": "17%"}}}, "known_limit": "In the comparison with measurements, five of nine films with much La or Zr had a calculated κ of 1.6 to 1.8 times the measured one, though two of LaLuO₃ had a third too little. So a rise in κ that comes from adding either may not be real.", "atoms_in_the_cell": {"Hf": 19, "O": 66, "Zr": 14}, "density_g_per_cm3": 7.749, "youngs_modulus_gpa": 159.428, "mean_coordination": 6.515, "mean_bond_length_angstrom": 2.123, "formation_energy_ev_per_atom": -3.712, "static_dielectric_constant": 19.881, "refractive_index": 2.129, "tauc_gap_ev": 5.28, "bulk_modulus_gpa": 142.417, "shear_modulus_gpa": 60.692, "electronic_dielectric_constant": 4.393, "hse06_gap_between_levels_at_gamma_ev": 5.097, "failures": [], "structure_from_the_learned_potential": {"cubic_cell_side_angstrom": 10.721, "positions_angstrom": {"Hf": [[1.312, 8.901, 7.953], [7.939, 5.318, 5.896], [4.559, 1.529, 4.602], [8.855, 0.578, 9.434], [5.073, 9.647, 6.986], [10.664, 0.588, 5.823], [1.999, 9.411, 3.26], [3.081, 1.713, 1.68], [10.476, 8.675, 0.052], [2.888, 7.623, 0.106], [3.838, 6.837, 7.724], [6.596, 5.31, 9.418], [1.986, 4.274, 5.207], [1.795, 5.307, 2.064], [5.035, 3.973, 6.759], [4.899, 4.432, 1.826], [6.34, 8.371, 10.092], [10.317, 7.362, 4.838], [4.691, 6.624, 4.517]], "O": [[9.661, 2.15, 10.551], [4.388, 1.055, 0.442], [0.1, 7.557, 7.006], [3.259, 8.845, 7.534], [5.999, 5.271, 5.431], [3.441, 0.286, 3.222], [1.424, 0.028, 7.063], [8.966, 8.311, 3.547], [9.348, 4.507, 7.244], [3.822, 8.376, 3.876], [9.465, 10.351, 0.485], [8.491, 7.177, 6.137], [3.176, 5.375, 3.643], [1.821, 4.053, 7.34], [6.634, 3.11, 2.462], [9.104, 7.494, 0.997], [6.159, 2.47, 5.438], [4.166, 2.831, 2.985], [1.116, 3.758, 3.471], [1.299, 8.328, 4.675], [5.32, 10.149, 8.935], [4.805, 5.183, 8.407], [7.834, 9.458, 9.335], [5.058, 7.711, 6.296], [8.452, 0.197, 3.188], [3.568, 2.967, 5.677], [0.323, 4.598, 9.541], [4.48, 2.4, 8.107], [5.857, 3.862, 0.093], [0.389, 5.477, 5.553], [0.265, 6.225, 3.114], [6.054, 0.232, 3.939], [5.777, 5.907, 2.837], [4.501, 7.615, 9.592], [8.609, 3.558, 4.91], [8.488, 5.061, 1.741], [9.661, 9.438, 5.853], [1.91, 1.866, 9.233], [2.027, 6.781, 8.534], [9.199, 2.492, 2.492], [1.057, 2.28, 5.748], [3.576, 5.962, 1.104], [8.579, 5.912, 4.045], [6.407, 8.208, 3.857], [9.859, 7.074, 9.265], [7.103, 7.104, 8.526], [7.301, 1.454, 8.29], [4.032, 0.414, 6.169], [0.107, 4.317, 1.285], [2.678, 3.58, 0.971], [7.213, 1.333, 0.043], [8.329, 4.444, 9.972], [6.405, 8.894, 1.32], [6.942, 4.113, 7.533], [3.394, 8.959, 1.489], [1.143, 1.395, 1.315], [1.062, 6.788, 0.622], [10.188, 9.662, 8.754], [0.606, 9.35, 1.835], [7.067, 9.53, 6.608], [3.556, 5.595, 6.09], [8.625, 1.098, 5.535], [9.862, 1.488, 7.801], [6.67, 6.551, 0.301], [0.605, 0.188, 3.908], [1.633, 9.015, 9.944]], "Zr": [[0.397, 5.513, 7.733], [7.618, 1.988, 3.862], [7.903, 9.583, 4.712], [7.639, 7.023, 2.392], [2.422, 1.941, 7.349], [0.837, 2.905, 10.503], [7.892, 3.09, 0.796], [9.851, 4.43, 3.28], [5.106, 9.45, 2.724], [8.394, 2.573, 7.012], [9.769, 5.697, 0.133], [8.759, 8.333, 7.788], [10.201, 0.485, 2.15], [5.526, 1.349, 9.537]]}}, "structure_relaxed_by_dft": {"cubic_cell_side_angstrom": 10.705, "positions_angstrom": {"Hf": [[1.303, 8.892, 7.947], [7.919, 5.324, 5.889], [4.547, 1.523, 4.592], [8.849, 0.587, 9.424], [5.051, 9.631, 6.978], [10.643, 0.592, 5.819], [1.998, 9.386, 3.259], [3.07, 1.695, 1.678], [10.467, 8.67, 0.061], [2.884, 7.593, 0.073], [3.815, 6.814, 7.696], [6.582, 5.295, 9.398], [1.98, 4.259, 5.197], [1.797, 5.301, 2.049], [5.026, 3.961, 6.739], [4.877, 4.408, 1.829], [6.34, 8.36, 10.064], [10.298, 7.35, 4.826], [4.69, 6.616, 4.5]], "O": [[9.642, 2.165, 10.53], [4.406, 1.02, 0.474], [0.1, 7.546, 6.989], [3.243, 8.824, 7.5], [5.986, 5.264, 5.413], [3.426, 0.282, 3.22], [1.418, 0.031, 7.057], [8.957, 8.297, 3.538], [9.333, 4.52, 7.242], [3.816, 8.371, 3.882], [9.461, 10.35, 0.481], [8.468, 7.189, 6.108], [3.189, 5.347, 3.616], [1.824, 4.05, 7.335], [6.609, 3.11, 2.464], [9.084, 7.493, 0.991], [6.144, 2.471, 5.431], [4.15, 2.808, 2.987], [1.119, 3.747, 3.457], [1.302, 8.307, 4.679], [5.324, 10.132, 8.923], [4.8, 5.177, 8.379], [7.83, 9.455, 9.317], [5.059, 7.689, 6.295], [8.43, 0.189, 3.183], [3.559, 2.959, 5.665], [0.325, 4.596, 9.53], [4.481, 2.399, 8.095], [5.848, 3.842, 0.084], [0.377, 5.461, 5.537], [0.262, 6.216, 3.103], [6.042, 0.232, 3.943], [5.764, 5.892, 2.824], [4.508, 7.603, 9.55], [8.59, 3.557, 4.919], [8.471, 5.051, 1.738], [9.654, 9.43, 5.844], [1.924, 1.855, 9.232], [2.019, 6.783, 8.558], [9.18, 2.486, 2.498], [1.057, 2.283, 5.743], [3.574, 5.948, 1.081], [8.566, 5.905, 4.038], [6.384, 8.193, 3.844], [9.86, 7.076, 9.254], [7.109, 7.093, 8.51], [7.296, 1.485, 8.297], [4.014, 0.418, 6.171], [0.11, 4.309, 1.285], [2.69, 3.571, 0.971], [7.207, 1.322, 0.056], [8.317, 4.439, 9.951], [6.386, 8.881, 1.302], [6.935, 4.12, 7.513], [3.365, 8.91, 1.501], [1.129, 1.407, 1.324], [1.06, 6.782, 0.629], [10.178, 9.658, 8.738], [0.593, 9.331, 1.843], [7.047, 9.525, 6.598], [3.538, 5.585, 6.062], [8.62, 1.101, 5.523], [9.852, 1.482, 7.788], [6.664, 6.531, 0.296], [0.616, 0.188, 3.911], [1.636, 9.01, 9.934]], "Zr": [[0.398, 5.509, 7.726], [7.601, 1.984, 3.86], [7.881, 9.56, 4.709], [7.625, 7.0, 2.382], [2.428, 1.926, 7.339], [0.837, 2.902, 10.49], [7.878, 3.089, 0.793], [9.842, 4.419, 3.285], [5.092, 9.44, 2.704], [8.389, 2.586, 7.004], [9.754, 5.697, 0.135], [8.749, 8.33, 7.773], [10.184, 0.475, 2.167], [5.522, 1.356, 9.537]]}}, "run_times": ["melt and quench on the learned potential PET-MAD-S 1.6, 6 runs (99 to 102 atoms): 3,828 to 8,744 s each on 4 vCPUs (AMD EPYC, Intel Xeon).", "r²SCAN+rVV10 relaxation in VASP, 6 runs (99 to 102 atoms): 273 to 552 s each on 16 vCPUs (AMD EPYC, Intel Xeon).", "r²SCAN response to a field in VASP, 4 runs (99 to 102 atoms): 1,158 to 2,438 s each on 16 vCPUs (AMD EPYC, Intel Xeon).", "r²SCAN+rVV10 force constants in VASP, 4 runs (99 to 102 atoms): 473 to 566 s each on 16 vCPUs (AMD EPYC, Intel Xeon).", "r²SCAN+rVV10 elastic constants in VASP, 5 runs (99 to 102 atoms): 878 to 1,605 s each on 16 vCPUs (AMD EPYC, Intel Xeon).", "HSE06 levels in VASP, 4 runs (99 to 102 atoms): 222 to 438 s each on 16 vCPUs (AMD EPYC).", "r²SCAN optical spectrum in VASP, 4 runs (99 to 102 atoms): 551 to 805 s each on 16 vCPUs (AMD EPYC, Intel Xeon).", "r²SCAN+rVV10 elastic constants in VASP, with no result: 1,509 s on 16 vCPUs (AMD EPYC)."]}